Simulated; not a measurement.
{"formula": "KGaPu2Cl8", "space_group": "P2/m", "property": "refractive index and optical absorption", "method": {"name": "r²SCAN+rVV10 by independent particles, moved to HSE06's gap, without excitons, local fields, phonons or spin–orbit coupling", "program": "dft", "known_error": "We have no test on magnets, and in our tests on 54 other crystals with direct gaps over 1.2 eV, it missed the refractive index measured below the gap by 3% on average."}, "notes": ["Spin–orbit coupling, which is left out, splits a partly filled f shell, and may change the gap and this spectrum markedly.", "The onsets share the error of HSE06's gap. We have no test on such magnets, and in our tests on four magnetic dioxides of actinides HSE06 missed the measured gap by 0.3 eV on average.", "Coordinates of k are in the reciprocal axes of the conventional cell.", "The remaining notes are on the crystal's structure and ground state.", "A partly filled 5f shell has several states in r²SCAN, and a calculation can end in one that is up to 0.1 eV per atom above the lowest, with another gap and another ranking of the magnetic orders.", "r²SCAN puts the filled 5f levels of plutonium too high and the empty ones too low, so the real gap may be much wider than r²SCAN's, as it was by 1.5 to 2 eV in our tests of three dioxides. Spin–orbit coupling, which is left out, splits the 5f bands of plutonium, and may change the band gap markedly.", "r²SCAN+rVV10 can choose the wrong magnetic order, or give one to a crystal that really has none."], "caution": "Some of these results are doubtful; see the notes after them.", "values": {"refractive_index_at_long_wavelengths": 1.85, "electronic_permittivity": 3.41, "refractive_index_at_589_nm": 1.88, "refractive_index_at_589_nm_by_polarisation": {"at 38° from a": 1.87, "along b": 1.89, "at 39° from c": 1.89}, "birefringence_at_long_wavelengths": 0.018, "birefringence_at_589_nm": 0.023, "abbe_number": 29, "onset_of_direct_absorption_at_1_per_μm_eV": 3.02, "onset_above_band_gap_eV": 0.21, "onset_of_direct_absorption_at_10_per_μm_eV": 5.3, "direct_absorption_at_589_nm_per_μm": 0, "efficiency_of_an_ideal_solar_cell_0.5_μm_thick_by_direct_absorption_percent": 2.9}, "structure": {"cell": {"a": 7.153, "b": 9.522, "c": 4.734, "beta": 91.02}, "sites": [["K", "1a", 0, 0, 0], ["Ga", "1b", 0, 0.5, 0], ["Pu", "2l", 0.5, 0.2512, 0.5], ["Cl", "2m", 0.2769, 0, 0.5075], ["Cl", "2n", 0.2732, 0.5, 0.5063], ["Cl", "4o", 0.2737, 0.2529, 0.0017]], "relaxed_in": "r²SCAN+rVV10", "starting_structure": "a calculated one from the Alexandria database"}, "ground_state": {"method": "r²SCAN+rVV10", "program": "dft", "energy_above_hull_meV_per_atom": 80, "magnetic_order": "ferromagnetic", "kind_of_order_is_decided_in_this_method": false}, "notes_on_the_results": {"notes": ["Every transition is moved up by 2.01 eV, which makes the least direct gap 2.88 eV, as in HSE06. The band gap in HSE06 is 2.82 eV, and without phonons nothing is absorbed between the two.", "The transition across r²SCAN+rVV10's least direct gap, at the zone-boundary point k = (0.5, 0, 0), is forbidden or nearly so: its Kane energy 2|p|²/m is under 0.01 eV. No transition at that point up to 3.0 eV higher has a mean Kane energy of 1 eV.", "Some polarisation reaches 1 per μm at 2.99 eV, and each has done so by 4.17 eV. But they don't all reach it at once until 5.05 eV.", "Up to 10 eV, the mean ε₂, smoothed by 0.1 eV, has peaks of 3.4 at 7.4 eV and 3.9 at 8.9 eV.", "Sunlight (AM1.5G) offers 3.0 mA/cm² above the band gap of 2.82 eV, of which a film 500 nm thick on a mirror, with no reflection at its front, absorbs 1.3 by direct transitions. With only the radiative loss of a perfect absorber with that gap, a film's efficiency would be 2.9%. That is as uncertain as the absorption near the edge.", "The shift exceeds the gap that it corrects, so the strength of the absorption near the edge is uncertain. Where that absorption is strong, the index is uncertain too, even at long wavelengths. In a magnet one shift for all transitions is crude, and those within an ion's own shell, which colour many such crystals, are missing. With Pu, spin–orbit coupling could lower the edge by anything from almost nothing to about 1.2 eV, and no value from this spectrum is corrected for that. If p, d or f levels of Pu form a band edge, spin–orbit coupling mixes them, which can brighten a weak or forbidden transition, though not one that parity forbids, and can shrink the spread between polarisations. r²SCAN+rVV10 misplaces the f levels of Pu, so the transitions from or to them are unreliable.", "The remaining notes are on the crystal's structure and ground state.", "The crystal's relaxation moved far from the starting structure.", "The ground state's moments on plutonium are the spins alone, without the orbital moments that spin–orbit coupling brings. The real moments on plutonium, and their order, may be quite different, or they may vanish.", "The magnetic order is undecided, since the lowest states are too close to rank with confidence.", "The gap depends on the order: in r²SCAN+rVV10 and on the same k-points, another state, with opposed spins and no net moment, has a gap that is 0.13 eV wider.", "The magnetic order is in doubt, since the runs that ranked the orders may have filled the orbitals differently."]}, "run_times": {"this_property": ["HSE06 single point with band energies, 2 runs (12 atoms, 24 k-points, bands at 5 k-points, spin-polarised): 3.8 to 8.4 min each on 16 vCPUs (Intel Xeon).", "PBEsol+U single point, 2 runs (12 atoms, 12 k-points, spin-polarised): 22 s to 2.5 min each on 4 vCPUs (Intel Xeon).", "PBEsol+U search for the lowest filling of the orbitals (12 atoms, 12 k-points, spin-polarised, light settings): 3.8 min on 4 vCPUs (Intel Xeon).", "r²SCAN+rVV10 single point with independent-particle optics, 2 runs (12 atoms, 128 k-points, spin-polarised): 5.9 min (1 k-point for the optics, 43 empty bands) and 12 min (83 empty bands, k·p interpolation between the k-points) on 16 vCPUs (Intel Xeon).", "Together these used 8.4 vCPU-hours."]}}